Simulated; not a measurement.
{"formula": "BaAg2AuIn", "space_group": "Imm2", "property": "electric field gradients and quadrupole couplings", "method": {"name": "r²SCAN", "program": "dft", "known_error": "These runs use's own PAW data, which differ from the ground state's."}, "notes": ["The gradients are for atoms at rest. Vzz is the tensor's principal value of largest size. A coupling is the size of eQVzz/h, for the isotope's tabulated quadrupole moment Q (Stone, IAEA, INDC(NDS)-0833, 2021). A site's number counts its element's sites in the structure's order.", "Spin–orbit coupling is left out, which can move the gradients at and beside Au and In. In our tests it moved some heavy elements' by next to nothing, and Bi's in Bi₂Se₃ by over half."], "caution": "Some of these results are doubtful; see the notes after them.", "structure": {"cell": {"a": 4.463, "b": 4.587, "c": 12.429}, "sites": [["Ba", "2a", 0, 0, 0], ["Ag", "2a", 0, 0, 0.3813], ["Ag", "2b", 0, 0.5, 0.7438], ["Au", "2a", 0, 0, 0.6054], ["In", "2b", 0, 0.5, 0.2463]], "relaxed_in": "r²SCAN", "starting_structure": "a calculated one from the Alexandria database"}, "values": {"sites": {"Ba": {"Vzz_1e21_V_per_m2": 3.87, "asymmetry": 0.53, "isotope": "137Ba", "quadrupole_coupling_size_MHz": 22.1, "highest_NQR_line_MHz": 11.5}, "Ag1": {"Vzz_1e21_V_per_m2": -7.36, "asymmetry": 0.64}, "Ag2": {"Vzz_1e21_V_per_m2": 2.3, "asymmetry": 0.89}, "Au": {"Vzz_1e21_V_per_m2": -16.8, "asymmetry": 0.72, "Vzz_axis": "along c (towards a neighbouring Ag)", "isotope": "197Au", "quadrupole_coupling_size_MHz": 222, "highest_NQR_line_MHz": 120}, "In": {"Vzz_1e21_V_per_m2": -8.76, "asymmetry": 0.13, "isotope": "115In", "quadrupole_coupling_size_MHz": 164, "highest_NQR_line_MHz": 27.2}}}, "ground_state": {"method": "r²SCAN", "program": "dft", "energy_above_hull_meV_per_atom": 37, "magnetic_order": "none"}, "notes_on_the_results": {"notes": ["By Löwdin's projections in the DFT code, Au's d orbitals hold 9.71 electrons, and dxy + dx²−y² − (dxz + dyz)/2 − dz² is 0.00, with z along the axis of Vzz. These counts move charge from anions to cations, so they compare only between sites with like neighbours, and to about 0.03 electron. A positive imbalance makes Vzz more positive, but uneven p orbitals, which aren't counted, often outweigh it.", "The gradient at Au is less sure than the known error says. Those of linear gold(I) were 11 to 38% too small, and those of square-planar gold(III) up to 1.9 mm/s off, most of all where the measured one is near zero.", "At Ba, Ag1, Ag2 and In, a coarser mesh of k-points may change the gradient by up to a quarter, or by 0.04 × 10²¹ V/m² where it is small.", "Where the asymmetry is near 1, Vzz's sign and axis say little."]}, "run_times": {"this_property": ["r²SCAN single point with electric field gradients (5 atoms, 3,087 k-points): 2.2 min on 4 vCPUs (Intel Xeon).", "r²SCAN single point with electric field gradients on a coarser k-mesh as a check (5 atoms, 1,600 k-points): 42 s on 4 vCPUs (Intel Xeon).", "r²SCAN single point (5 atoms, 720 k-points): 32 s on 4 vCPUs (AMD EPYC).", "Together these used 14 vCPU-minutes."]}}